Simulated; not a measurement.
{"formula": "YbAs", "space_group": "Fm-3m", "property": "a lanthanide's 4f levels, the gap with them, and whether a valence holds", "method": {"name": "r²SCAN+U on the 4f shell, starting from the crystal as relaxed in r²SCAN", "program": "our DFT code", "settings": {"U": 5, "valence": 3}, "run_in": "r²SCAN+U, with Yb³⁺ and U = 5 eV", "in_general": "The crystal is recalculated, unmoved, with U on the 4f electrons, their spins usually parallel, without spin–orbit coupling or multiplets. Gaps are mostly too narrow: at U = 5 eV, EuO gets 0.3 eV in its measured cell, against 0.9 measured (Steeneken, arXiv:1203.6771), and less if relaxed without U. Trivalent ions' 4f levels lie too low against anions' states (empty ones by 1.5–2.5 eV in four oxides), widening Ce³⁺'s gaps. Our DFT code or VASP gives the states and their weights on the 4f shell, and our own scripts steer the shell to its valence and read the levels from those weights."}, "values": {"band_gap_with_the_4f_electrons_by_r²SCAN+U_in_eV": null, "position_of_the_highest_filled_4f_level_by_r²SCAN+U_in_eV": null, "position_of_the_lowest_empty_4f_level_by_r²SCAN+U_in_eV": null, "whether_the_4f_shell_keeps_its_valence_in_r²SCAN+U": false}, "structure": {"cell": {"a": 5.777}, "sites": [["Yb", "4a", 0, 0, 0], ["As", "4b", 0.5, 0.5, 0.5]], "relaxed_in": "r²SCAN", "starting_structure": "a measured one from the Crystallography Open Database"}, "notes_on_the_results": {"notes": ["4f levels: our DFT code calculated the crystal again in r²SCAN+U, with U − J = 5 eV on Yb's 4f electrons, which are in the valence, without spin–orbit coupling and without moving an atom. It started Yb as Yb³⁺, 4f¹³, with all 4f spins parallel.", "The shell doesn't keep that count: an empty level comes to the Fermi level, and is left partly filled. It ends with 13.15 electrons an atom, and no levels or gap are given for this valence. That need not happen in the real crystal, since this method binds 4f electrons too strongly, and does the same in Sm metal, which is trivalent.", "Warning: what follows is for the state that it ended in, and doesn't count as a result. The highest filled 4f level is centred 5.0 eV below the Fermi level, and the lowest empty one 0.1 eV above the Fermi level. Band gap with the 4f electrons: none."]}, "run_times": {"this_calculation": ["Our DFT code, r²SCAN+U ground state, after a search of 4f occupations in PBEsol+U (2 atoms, 7×7×7 k-mesh, spin-polarised): 21 s on 16 vCPUs (AMD EPYC)."]}}